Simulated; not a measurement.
{"material": "amorphous SiO₂/largely crystalline HfO₂ with an oxide layer of 50% Li and 50% U", "family": "dipole layers between amorphous silica and largely crystalline hafnia", "design": {"dopant": "Li", "codopant": "U", "share": 50}, "added_cations_1e14_per_cm2": {"Li": 3.63, "U": 3.63}, "method": "Learned potentials made this structure. NEP89 quenched the two films, and PET-MAD relaxed them, and then, with every mass set to 25 u, melted the middle of the stack at 5000 K, held it at 3200 K for 4.5 ps, cooled it to 1400 K in 9 ps and then to 100 K, and relaxed it. r²SCAN at 500 eV (PAW, Γ point, dipole correction) then relaxed it for up to 12 steps, towards 0.12 eV/Å. Atoms tagged 0 stayed where the potentials put them, and those tagged 2 moved as one body. The undoped stacks' and crystalline oxides' values were calculated beforehand in the DFT code, with the same PAW files. A threshold shift is the vacuum step of a blank, which is the same stack with a layer of HfO₂, less this stack's.", "check_against_measurements": "This method missed its check: for six elements, differences between mean shifts were 0.32 V off, where 0.25 was allowed and predicting no change gives 0.44. That supports a large change's direction, and not its size. The other quantities are unchecked. No measured shift was compared for Li. No measured shift was compared for U.", "limits": "There is no silicon channel, gate metal or fixed charge, and the layer was put at the interface by hand. The potentials have no explicit long-range electrostatics. PET-MAD's energies favour large dipoles more than r²SCAN's do, so it probably exaggerates differences between layers. The slab's free faces can set its gap. The melt's height is fixed by an assumed volume for each oxide, which the added thickness mostly repeats.", "note": "This is one small glass. Its step scatters from glass to glass by 0.6 to 1.2 V, depending on the layer, so only the mean of many is a prediction. A state's shares are as the DFT code divides it among the atoms, and another division would give other shares.", "zero_of_the_shifts": "The blank only adds HfO₂ to HfO₂, which should shift nothing, yet its vacuum step lies 0.26 ± 0.05 V from that of the stack with no layer, for an unknown cause. So the zero of these shifts is unsure by about that much, and those from the blank were mostly more negative than the measured ones.", "threshold_shift_of_all_cells_V": {"mean": -0.603, "standard_error": 0.077, "cells": 122, "mean_from_the_stack_with_no_layer": -0.338}, "r2SCAN": {"vacuum_step_hafnia_less_silica_eV": -1.414, "slab_gap_eV": 0.914, "highest_filled_state_shares": {"O": 0.91, "Si": 0.05, "Hf": 0.0, "Li": 0.01, "U": 0.03}, "lowest_empty_state_shares": {"O": 0.09, "Si": 0.0, "Hf": 0.0, "Li": 0.0, "U": 0.91}, "threshold_shift_V": -0.288, "largest_force_left_eV_per_angstrom": 0.206, "dopants": {"Li": {"effective_coordination_number": 3.0, "oxygen_bond_angstrom": 1.991, "share_of_its_oxygens_on_Si": 0.36, "share_of_its_oxygens_on_Hf": 0.79}, "U": {"effective_coordination_number": 4.68, "oxygen_bond_angstrom": 2.024, "share_of_its_oxygens_on_Si": 0.33, "share_of_its_oxygens_on_Hf": 0.61}}, "Si_O_Si_bridges": 38, "oxygens_on_one_Si": 20, "O_O_bonds": 0}, "structure_from_the_learned_potentials": {"cell_angstrom": [10.5, 10.5, 29.0], "elements": "O O O O O Si Si Si Si O Si Si O O O O O O O O Si Si O O Si Si O O O O Si O O Si Si O O Si O O Si Si Si Si O Si O O O O O O Si Si O O O Si O O O O O Si O O O O O Si O O Hf O Hf Hf Hf Hf O O O O O O O O O O O Hf O O O O O O O O O O O O O O Hf Hf Hf O O O O O Hf Hf Hf O O O O O Hf Hf Hf Hf Hf Hf O Hf O Hf Hf O O O O O Hf Hf O O Hf O O O Li O U O O U O U O O O Li O O Li O O O Li O U O", "tags": "0110100111100100111001010110001111000011111110111000011100000000001110012211112111212112212221211212122112122121212112121221222211221111212221121111111111111111111111", "positions_angstrom": [[1.5, 6.109, 8.645], [0.27, 2.023, 11.575], [2.988, 1.775, 15.256], [9.453, 1.032, 5.318], [2.969, 4.46, 14.806], [4.208, 8.184, 6.323], [9.647, 2.476, 6.113], [9.827, 7.523, 11.713], [0.025, 9.241, 17.401], [4.192, 9.881, 11.014], [8.182, 4.498, 9.54], [3.072, 6.487, 8.512], [7.533, 4.379, 8.014], [9.51, 5.417, 9.338], [8.498, 3.562, 5.7], [2.8, 2.696, 7.637], [2.297, 1.634, 9.957], [8.188, 7.248, 11.753], [9.827, 1.269, 14.96], [9.347, 2.106, 7.676], [7.524, 4.675, 6.428], [1.874, 1.644, 11.538], [7.769, 8.031, 7.757], [6.64, 7.533, 14.324], [6.704, 9.218, 7.787], [10.497, 6.633, 8.961], [5.212, 9.781, 16.194], [3.265, 4.152, 5.553], [8.193, 6.123, 6.044], [9.105, 8.671, 5.517], [3.569, 6.737, 11.544], [5.672, 1.563, 13.295], [9.286, 0.604, 9.817], [6.7, 0.946, 12.186], [9.963, 10.041, 5.83], [0.976, 9.902, 5.31], [5.645, 8.907, 6.602], [2.952, 1.328, 8.502], [6.169, 1.05, 10.659], [2.83, 1.707, 18.121], [9.228, 3.479, 17.395], [3.143, 9.522, 12.175], [9.286, 1.803, 10.93], [9.006, 4.159, 14.584], [10.343, 7.725, 10.166], [2.338, 2.895, 6.081], [6.616, 9.82, 12.554], [3.7, 6.657, 9.958], [5.097, 7.02, 12.034], [3.351, 7.867, 7.676], [0.69, 3.065, 5.948], [9.98, 10.101, 7.452], [4.397, 5.188, 6.191], [5.211, 10.462, 9.929], [5.959, 9.214, 9.232], [0.196, 2.748, 17.147], [5.934, 4.643, 5.988], [2.359, 10.478, 5.925], [3.961, 5.355, 7.759], [3.424, 9.337, 5.503], [2.252, 0.192, 7.557], [2.692, 1.472, 5.33], [4.458, 0.77, 8.766], [8.807, 7.499, 6.65], [10.143, 7.243, 7.513], [4.354, 6.725, 5.576], [2.611, 8.012, 11.944], [7.16, 5.038, 10.684], [8.735, 3.105, 10.17], [9.003, 0.622, 8.233], [7.481, 0.161, 7.804], [9.863, 8.647, 16.013], [3.994, 5.015, 23.261], [5.144, 3.264, 23.686], [2.377, 8.41, 19.53], [1.393, 5.326, 13.472], [2.77, 4.954, 19.399], [4.342, 3.112, 13.982], [10.394, 3.274, 23.69], [3.912, 7.454, 16.183], [6.617, 6.808, 20.125], [4.236, 3.361, 19.626], [2.702, 3.272, 23.637], [6.926, 3.29, 20.033], [5.465, 5.016, 21.872], [1.501, 3.327, 19.962], [7.744, 10.222, 14.91], [5.464, 8.517, 21.87], [10.391, 10.273, 23.685], [7.911, 8.37, 19.461], [7.949, 10.272, 23.635], [7.991, 8.521, 21.678], [5.465, 1.519, 21.867], [1.193, 10.161, 14.636], [2.7, 10.269, 23.632], [1.71, 10.471, 19.973], [1.528, 6.638, 20.114], [2.744, 1.524, 21.677], [3.764, 7.039, 18.938], [2.742, 8.523, 21.673], [9.379, 9.332, 18.518], [5.141, 10.268, 23.682], [5.139, 6.766, 23.685], [2.917, 5.434, 12.188], [2.717, 5.867, 16.281], [1.33, 10.274, 22.159], [7.661, 1.485, 19.475], [7.993, 5.02, 21.68], [10.39, 6.77, 23.686], [6.95, 10.202, 20.058], [7.948, 6.774, 23.636], [5.323, 2.976, 15.809], [6.583, 3.268, 22.16], [0.868, 1.664, 18.86], [1.333, 3.274, 22.162], [9.083, 6.762, 19.424], [4.038, 9.647, 19.002], [7.994, 1.523, 21.679], [0.655, 0.253, 17.206], [7.951, 3.271, 23.637], [7.801, 5.232, 19.59], [3.992, 8.517, 23.258], [9.242, 8.521, 23.263], [3.809, 1.146, 19.625], [6.579, 6.768, 22.161], [9.246, 5.02, 23.264], [2.698, 6.773, 23.628], [3.997, 1.518, 23.261], [7.945, 2.419, 17.489], [9.696, 9.734, 14.384], [6.581, 10.269, 22.16], [0.214, 8.523, 21.873], [8.459, 5.575, 13.936], [9.564, 1.392, 19.454], [5.605, 1.411, 18.569], [9.039, 4.568, 16.201], [9.246, 1.523, 23.264], [4.902, 8.282, 17.718], [0.216, 1.526, 21.874], [2.743, 5.018, 21.675], [1.328, 6.772, 22.157], [3.969, 4.762, 17.551], [1.558, 6.71, 14.84], [0.214, 5.022, 21.871], [7.993, 6.776, 15.613], [2.755, 2.545, 12.573], [1.144, 1.595, 15.351], [1.577, 5.347, 17.819], [7.996, 3.016, 14.299], [5.881, 9.517, 14.412], [9.943, 8.826, 12.67], [5.432, 3.358, 17.801], [3.852, 9.468, 13.645], [0.118, 3.895, 14.218], [1.287, 8.327, 17.858], [7.689, 1.712, 15.475], [6.817, 8.091, 17.796], [1.951, 0.096, 12.059], [2.492, 8.529, 14.887], [6.642, 4.952, 17.924], [9.387, 4.258, 18.782], [0.114, 6.254, 12.295], [0.111, 5.975, 18.824], [8.276, 1.346, 12.134], [6.827, 6.026, 12.618], [5.574, 4.607, 13.311]]}, "structure_after_r2SCAN": {"cell_angstrom": [10.5, 10.5, 29.0], "elements": "O O O O O Si Si Si Si O Si Si O O O O O O O O Si Si O O Si Si O O O O Si O O Si Si O O Si O O Si Si Si Si O Si O O O O O O Si Si O O O Si O O O O O Si O O O O O Si O O Hf O Hf Hf Hf Hf O O O O O O O O O O O Hf O O O O O O O O O O O O O O Hf Hf Hf O O O O O Hf Hf Hf O O O O O Hf Hf Hf Hf Hf Hf O Hf O Hf Hf O O O O O Hf Hf O O Hf O O O Li O U O O U O U O O O Li O O Li O O O Li O U O", "tags": "0110100111100100111001010110001111000011111110111000011100000000001110012211112111212112212221211212122112122121212112121221222211221111212221121111111111111111111111", "positions_angstrom": [[1.5, 6.109, 8.645], [0.253, 1.956, 11.517], [3.211, 1.51, 15.199], [9.453, 1.032, 5.318], [3.162, 4.201, 14.76], [4.208, 8.184, 6.323], [9.647, 2.476, 6.113], [9.956, 7.297, 11.726], [0.201, 9.317, 17.406], [4.16, 9.789, 10.943], [8.19, 4.472, 9.51], [3.072, 6.487, 8.512], [7.533, 4.379, 8.014], [9.511, 5.395, 9.329], [8.498, 3.562, 5.7], [2.8, 2.696, 7.637], [2.337, 1.626, 9.981], [8.314, 7.069, 11.71], [10.086, 1.061, 14.598], [9.347, 2.106, 7.676], [7.524, 4.675, 6.428], [1.834, 1.558, 11.527], [7.769, 8.031, 7.757], [6.811, 7.311, 14.279], [6.704, 9.218, 7.787], [10.5, 6.612, 8.948], [5.438, 9.723, 16.025], [3.265, 4.152, 5.553], [8.193, 6.123, 6.044], [9.105, 8.671, 5.517], [3.636, 6.663, 11.527], [5.766, 1.284, 13.33], [9.275, 0.563, 9.808], [6.763, 0.792, 12.134], [9.963, 10.041, 5.83], [0.976, 9.902, 5.31], [5.645, 8.907, 6.602], [2.952, 1.328, 8.502], [6.138, 0.997, 10.664], [3.281, 1.759, 18.061], [9.544, 3.462, 17.174], [3.165, 9.437, 12.142], [9.275, 1.771, 10.894], [9.112, 3.868, 14.432], [10.426, 7.65, 10.197], [2.338, 2.895, 6.081], [6.743, 9.644, 12.392], [3.744, 6.693, 9.94], [5.145, 6.948, 12.1], [3.351, 7.867, 7.676], [0.69, 3.065, 5.948], [9.98, 10.101, 7.452], [4.397, 5.188, 6.191], [5.191, 10.418, 9.902], [5.964, 9.183, 9.226], [0.494, 2.716, 16.85], [5.934, 4.643, 5.988], [2.359, 10.478, 5.925], [3.961, 5.355, 7.759], [3.424, 9.337, 5.503], [2.252, 0.192, 7.557], [2.692, 1.472, 5.33], [4.458, 0.77, 8.766], [8.807, 7.499, 6.65], [10.143, 7.243, 7.513], [4.354, 6.725, 5.576], [2.658, 7.903, 12.0], [7.107, 4.993, 10.61], [8.726, 3.085, 10.162], [9.003, 0.622, 8.233], [7.481, 0.161, 7.804], [10.076, 8.578, 16.086], [4.393, 4.992, 23.136], [5.543, 3.24, 23.56], [2.715, 8.429, 19.449], [1.562, 5.028, 13.356], [3.078, 4.971, 19.298], [4.633, 2.909, 14.122], [10.793, 3.25, 23.564], [4.151, 7.377, 15.996], [7.003, 6.738, 19.998], [4.626, 3.396, 19.6], [3.101, 3.248, 23.511], [7.359, 3.254, 19.871], [5.864, 4.992, 21.746], [1.88, 3.346, 19.811], [7.863, 9.996, 14.798], [5.863, 8.493, 21.744], [10.79, 10.249, 23.559], [8.138, 8.357, 19.318], [8.348, 10.248, 23.51], [8.39, 8.497, 21.552], [5.864, 1.495, 21.741], [1.394, 9.912, 14.579], [3.099, 10.245, 23.507], [2.136, 10.492, 19.831], [1.899, 6.614, 19.992], [3.143, 1.5, 21.552], [4.068, 7.039, 18.771], [3.141, 8.499, 21.547], [9.455, 9.603, 18.402], [5.54, 10.244, 23.557], [5.538, 6.742, 23.559], [3.047, 5.283, 12.065], [3.024, 5.714, 16.111], [1.729, 10.25, 22.034], [8.152, 1.417, 19.352], [8.392, 4.996, 21.555], [10.789, 6.746, 23.56], [7.268, 10.186, 19.94], [8.347, 6.75, 23.51], [5.586, 2.799, 15.854], [6.982, 3.244, 22.034], [1.259, 1.777, 18.568], [1.732, 3.25, 22.036], [9.415, 6.847, 19.153], [4.372, 9.618, 18.832], [8.393, 1.499, 21.553], [0.953, 0.243, 17.056], [8.35, 3.248, 23.511], [8.276, 5.21, 19.47], [4.391, 8.493, 23.133], [9.642, 8.497, 23.138], [4.134, 1.051, 19.571], [6.978, 6.744, 22.035], [9.645, 4.996, 23.139], [3.097, 6.749, 23.503], [4.396, 1.494, 23.135], [8.307, 2.358, 17.404], [9.842, 9.5, 14.398], [6.98, 10.245, 22.034], [0.613, 8.499, 21.748], [8.51, 5.098, 13.511], [10.054, 1.525, 19.404], [5.968, 1.414, 18.502], [9.198, 4.518, 15.973], [9.645, 1.499, 23.139], [5.142, 8.245, 17.524], [0.615, 1.503, 21.748], [3.142, 4.994, 21.55], [1.727, 6.748, 22.031], [4.346, 4.725, 17.464], [1.785, 6.442, 14.704], [0.613, 4.998, 21.746], [7.676, 6.372, 16.484], [2.55, 2.421, 12.721], [1.384, 1.412, 14.966], [1.922, 5.325, 17.674], [8.12, 2.677, 14.414], [6.029, 9.27, 14.249], [10.096, 8.549, 12.736], [5.777, 3.346, 17.878], [3.965, 9.424, 13.569], [0.22, 3.624, 14.064], [1.347, 8.336, 18.005], [7.55, 1.548, 15.634], [7.05, 7.921, 17.611], [1.949, -0.003, 12.02], [2.625, 8.318, 14.71], [7.057, 4.967, 17.802], [9.782, 4.299, 18.517], [0.259, 6.0, 12.24], [0.551, 6.342, 18.488], [8.284, 1.303, 12.09], [6.897, 5.88, 12.544], [5.706, 4.381, 13.279]]}, "run_times": ["melt and quench of 2 cells with the learned potential PET-MAD, 64 runs (166 atoms): 2,204 to 5,526 s each on 4 vCPUs (AMD EPYC, Intel Xeon).", "r²SCAN relaxation, 127 runs (166 atoms): 460 to 5,782 s each on 16 vCPUs (AMD EPYC, Intel Xeon).", "HSE06 single point, 4 runs (166 atoms): 668 to 1,312 s each on 16 vCPUs (AMD EPYC, Intel Xeon)."]}